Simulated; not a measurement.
{"formula": "Zr6Ga2B", "space_group": "P-62m", "property": "magnetic ground state among collinear orders", "method": {"name": "r²SCAN", "program": "dft", "known_error": "On metals with no moment on V to Ni or in an f shell in our tests, it told rightly whether a magnet has a net moment or is an antiferromagnet in 4 of 7, gave moments to 7 of 18 that have no magnetic order, and made weak magnets' moments several times too large. Its competing phases and elements may have used any of our builds. Put on one zero, their energies agreed within 0.13 meV per atom in nine of ten, but about one magnetic run in fifty ended in another state."}, "caution": "Some of these results are doubtful; see the notes after them.", "structure": {"cell": {"a": 7.559, "c": 3.526}, "sites": [["Zr", "3f", 0.2371, 0, 0], ["Zr", "3g", 0.5972, 0, 0.5], ["Ga", "2c", "1/3", "2/3", 0], ["B", "1b", 0, 0, 0.5]], "relaxed_in": "r²SCAN", "starting_structure": "a calculated one from the Open Quantum Materials Database"}, "values": {"magnetic_order": "none", "kind_of_order_is_decided_in_this_method": false, "net_moment_μB_per_formula_unit": 0.0}, "ground_state": {"method": "r²SCAN", "program": "dft", "energy_above_hull_meV_per_atom": 51}, "notes_on_the_results": {"notes": ["The magnetic order is undecided, since the lowest states are too close to rank with confidence. One of them has a net moment of 0.7 μB per formula unit, and the values are for another.", "No state is clearly lower than this one, of those found from seven collinear starts. With the full k-points, and relaxed only where that promised a gain, this state lies 0.1 meV per Zr above parallel spins. That is so slight that the simpler state is shown by convention."]}}